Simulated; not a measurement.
{"formula": "YCu2Au4Al", "space_group": "R-3m", "property": "plasma frequency and Fermi velocity", "method": {"name": "r²SCAN", "program": "The DFT code and BoltzTraP2 26.3.1", "known_error": "In our tests on 28 metals, its plasma frequencies missed the measured ones by 13% in the median and were mostly too high, most of all in the magnets Fe and FeSn, at 1.7 and 2.6 times the measured."}, "notes": ["BoltzTraP2 interpolated the bands from 438 irreducible k-points. The sums over the Fermi surface are at 300 K, without spin–orbit coupling. The plasma frequency is Drude's, unscreened. All electrons are taken to have one mean free path λ, which isn't calculated. Correlations that make electrons heavier are left out."], "values": {"plasma_frequency_eV": 5.84, "rms_fermi_velocity_1e5_m_per_s": 7.79, "resistivity_times_mean_free_path_1e-16_ohm_m2": 12.0, "lowest_plasma_frequency_eV": 4.82, "highest_plasma_frequency_eV": 6.29, "resistivity_times_mean_free_path_along_best_axis_1e-16_ohm_m2": 10.7, "resistivity_times_mean_free_path_along_worst_axis_1e-16_ohm_m2": 15.8}, "structure": {"cell": {"a": 4.392, "c": 25.011}, "sites": [["Y", "3a", 0, 0, 0], ["Cu", "6c", 0, 0, 0.242], ["Au", "6c", 0, 0, 0.1306], ["Au", "6c", 0, 0, 0.3964], ["Al", "3b", 0, 0, 0.5]], "relaxed_in": "r²SCAN", "starting_structure": "a calculated one from the Alexandria database"}, "ground_state": {"method": "r²SCAN", "program": "dft", "energy_above_hull_meV_per_atom": 104, "magnetic_order": "none"}, "notes_on_the_results": {"notes": ["The plasma frequency is 6.29 eV in the ab plane and 4.82 along c, with a root mean square of 5.84. On their own k-mesh, these sums have 0.37 states per eV and atom at the Fermi level.", "The resistivity times λ is 10.7 × 10⁻¹⁶ Ω m² in the ab plane and 15.8 along c, with a harmonic mean of 12.0."]}, "run_times": {"this_property": ["r²SCAN single point with band energies (8 atoms, 392 k-points, bands at 66 k-points): 16 s on 4 vCPUs (Intel Xeon).", "r²SCAN single point with band energies, 4 runs (8 atoms, 392 k-points): from 13 s (bands at 438 k-points) to 30 s (bands at 169 k-points) on 16 vCPUs (Intel Xeon), summing to 84 s.", "BoltzTraP2, band interpolation and Boltzmann transport, 3 runs (8 atoms): from 9 s (5 bands, 66 irreducible k-points) to 14 s (6 bands, 438 irreducible k-points) on 4 vCPUs (AMD EPYC), summing to 32 s.", "Together these used 26 vCPU-minutes."]}}